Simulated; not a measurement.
{"material": "amorphous SiO₂/largely crystalline HfO₂ with an oxide layer of 75% Ho and 25% Ba", "family": "dipole layers between amorphous silica and largely crystalline hafnia", "design": {"dopant": "Ba", "codopant": "Ho", "share": 75}, "added_cations_1e14_per_cm2": {"Ba": 1.81, "Ho": 5.44}, "method": "Learned potentials made this structure. NEP89 quenched the two films, and PET-MAD relaxed them, and then, with every mass set to 25 u, melted the middle of the stack at 5000 K, held it at 3200 K for 4.5 ps, cooled it to 1400 K in 9 ps and then to 100 K, and relaxed it. r²SCAN in our DFT code at 500 eV (PAW, Γ point, dipole correction) then relaxed it for up to 12 steps, towards 0.12 eV/Å. Atoms tagged 0 stayed where the potentials put them, and those tagged 2 moved as one body. The undoped stacks' and crystalline oxides' values were calculated beforehand in our DFT code, with the same PAW files. A threshold shift is the vacuum step of a blank, which is the same stack with a layer of HfO₂, less this stack's. The learned potential is poor for open 4f shells, so it melted Y in place of Ho, and only the DFT relaxation tells the two apart. There Ho is trivalent, with its 4f electrons held in the core, so their levels are left out of the gap.", "check_against_measurements": "This method missed its check: for six elements, differences between mean shifts were 0.32 V off, where 0.25 was allowed and predicting no change gives 0.44. That supports a large change's direction, and not its size. The other quantities are unchecked. No measured shift was compared for Ba. No measured shift was compared for Ho.", "limits": "There is no silicon channel, gate metal or fixed charge, and the layer was put at the interface by hand. The potentials have no explicit long-range electrostatics. PET-MAD's energies favour large dipoles more than r²SCAN's do, so it probably exaggerates differences between layers. The slab's free faces can set its gap. The melt's height is fixed by an assumed volume for each oxide, which the added thickness mostly repeats.", "note": "This is one small glass. Its step scatters from glass to glass by 0.6 to 1.2 V, depending on the layer, so only the mean of many is a prediction. A state's shares are as our DFT code divides it among the atoms, and another division would give other shares.", "caution": "Some of these results are doubtful; see the notes after them.", "zero_of_the_shifts": "The blank only adds HfO₂ to HfO₂, which should shift nothing, yet its vacuum step lies 0.26 ± 0.05 V from that of the stack with no layer, for an unknown cause. So the zero of these shifts is unsure by about that much, and those from the blank were mostly more negative than the measured ones.", "threshold_shift_of_all_cells_V": {"mean": -0.553, "standard_error": 0.078, "cells": 128, "mean_from_the_stack_with_no_layer": -0.289}, "r2SCAN": {"vacuum_step_hafnia_less_silica_eV": -1.914, "slab_gap_eV": 3.214, "highest_filled_state_shares": {"O": 0.93, "Si": 0.04, "Hf": 0.0, "Ba": 0.03, "Ho": 0.01}, "lowest_empty_state_shares": {"O": 0.4, "Si": 0.0, "Hf": 0.59, "Ba": 0.0, "Ho": 0.01}, "threshold_shift_V": 0.532, "largest_force_left_eV_per_angstrom": 0.07, "dopants": {"Ba": {"effective_coordination_number": 4.06, "oxygen_bond_angstrom": 2.649, "share_of_its_oxygens_on_Si": 0.83, "share_of_its_oxygens_on_Hf": 0.42}, "Ho": {"effective_coordination_number": 5.41, "oxygen_bond_angstrom": 2.259, "share_of_its_oxygens_on_Si": 0.54, "share_of_its_oxygens_on_Hf": 0.68}}, "Si_O_Si_bridges": 38, "oxygens_on_one_Si": 20, "O_O_bonds": 0}, "structure_from_the_learned_potentials": {"cell_angstrom": [10.5, 10.5, 29.0], "elements": "O O O O O O O O Si O Si O O O Si O Si O O Si O Si O O Si Si Si O O O Si O O O Si O Si O O O Si O O O O O O O O Si Si Si Si O Si O O O O Si O O Si O Si O Si O O O Si Si Hf O O Hf Hf O O O O Hf O O O O O Hf O Hf O O O O Hf O O Hf O Hf O Hf O O O O O O Hf O O O O Hf Hf Hf O Hf O O Hf O O O Hf O Hf O O O Hf Hf O O Hf O Hf O O O Hf O Hf O Ba Ba O O Ho O O O Ho Ho Ho Ho O O Ho O O O O", "tags": "0010101011011011001010000001111001010101011010001010001011110011101010112121222212122121111211212112121222112222121121221121221221221121111212111111111111111111111", "positions_angstrom": [[5.346, 7.885, 5.333], [6.791, 5.822, 5.734], [6.794, 9.647, 18.178], [0.037, 2.566, 6.549], [7.866, 2.026, 14.323], [3.437, 4.273, 7.968], [5.705, 8.12, 16.355], [1.665, 0.792, 5.581], [2.159, 9.949, 12.26], [7.371, 2.257, 10.128], [1.586, 2.216, 6.343], [7.31, 4.823, 9.842], [0.871, 0.198, 11.551], [2.336, 8.826, 7.079], [7.59, 0.729, 9.398], [2.056, 3.678, 9.993], [7.77, 0.373, 6.182], [4.191, 5.452, 5.71], [3.93, 6.367, 15.192], [1.474, 7.513, 7.556], [6.059, 3.543, 12.015], [8.383, 5.905, 6.003], [7.542, 0.557, 7.777], [5.347, 9.317, 7.53], [9.937, 8.491, 5.793], [5.214, 8.133, 8.644], [2.143, 9.734, 5.718], [0.753, 4.591, 11.931], [6.321, 6.313, 14.503], [3.924, 8.222, 9.648], [9.976, 0.876, 11.102], [5.153, 6.782, 7.729], [8.458, 3.424, 7.868], [3.608, 0.238, 12.239], [2.932, 2.97, 8.783], [6.392, 0.019, 10.184], [5.375, 6.476, 6.132], [8.144, 9.715, 14.117], [8.534, 5.994, 7.628], [2.185, 8.514, 11.508], [9.028, 3.075, 6.37], [4.129, 2.117, 14.516], [9.893, 4.811, 9.617], [8.937, 9.77, 5.883], [2.872, 6.071, 10.988], [9.098, 7.178, 5.256], [3.725, 9.862, 5.277], [1.899, 6.135, 6.776], [9.098, 0.229, 9.894], [8.52, 4.809, 8.739], [7.791, 0.647, 13.484], [2.922, 4.879, 6.537], [5.168, 9.394, 5.901], [10.449, 7.977, 7.248], [0.101, 4.237, 19.133], [0.84, 8.941, 5.014], [6.486, 7.926, 9.562], [10.374, 2.381, 10.682], [8.732, 1.156, 16.84], [10.117, 3.945, 10.958], [6.382, 10.398, 5.468], [2.355, 1.893, 7.73], [2.636, 7.531, 10.318], [4.129, 2.233, 9.514], [2.828, 5.86, 16.363], [8.192, 1.866, 5.674], [7.3, 3.661, 11.001], [2.261, 3.598, 5.745], [1.54, 7.329, 9.153], [8.988, 4.465, 5.519], [2.328, 4.577, 11.331], [5.184, 7.426, 14.993], [3.907, 2.4, 23.561], [10.004, 9.329, 16.803], [2.618, 4.154, 23.931], [7.789, 9.438, 19.877], [1.241, 4.152, 22.461], [0.119, 9.403, 22.164], [7.899, 5.896, 21.97], [7.894, 9.398, 21.97], [1.608, 0.669, 20.418], [3.904, 9.4, 23.561], [6.784, 4.178, 20.259], [5.372, 5.902, 22.163], [5.058, 7.651, 23.982], [1.271, 4.125, 20.323], [2.645, 9.401, 21.978], [7.348, 5.609, 16.205], [9.138, 0.457, 19.495], [4.858, 9.679, 17.705], [6.732, 0.72, 20.399], [7.863, 7.649, 23.922], [8.925, 7.851, 19.405], [9.448, 5.315, 19.44], [1.241, 7.654, 22.463], [2.476, 4.394, 15.707], [2.613, 0.651, 23.932], [2.514, 9.372, 19.799], [1.627, 7.459, 20.14], [3.909, 5.9, 23.559], [1.331, 9.697, 18.251], [6.492, 4.152, 22.456], [3.857, 8.336, 18.672], [10.304, 7.653, 23.986], [5.06, 4.151, 23.983], [2.615, 7.654, 23.934], [6.09, 0.511, 15.831], [4.186, 2.532, 18.03], [9.152, 9.4, 23.554], [2.649, 5.904, 21.977], [0.122, 2.403, 22.165], [5.368, 9.403, 22.166], [6.677, 5.709, 18.121], [9.154, 2.402, 23.554], [7.969, 2.202, 19.846], [7.197, 2.255, 16.247], [5.055, 0.652, 23.985], [4.609, 0.175, 14.331], [7.862, 0.654, 23.918], [10.302, 0.652, 23.982], [7.685, 6.131, 19.852], [6.581, 7.724, 20.39], [7.865, 4.154, 23.931], [3.917, 4.152, 19.966], [6.485, 0.653, 22.453], [7.896, 2.41, 21.97], [0.003, 0.847, 17.902], [0.124, 5.904, 22.17], [10.306, 4.15, 23.984], [8.458, 4.032, 15.959], [1.239, 0.652, 22.461], [9.154, 5.9, 23.556], [5.787, 3.994, 16.198], [1.07, 5.198, 18.197], [6.488, 7.652, 22.452], [1.636, 2.175, 18.299], [2.584, 5.668, 19.638], [0.937, 1.157, 16.028], [3.942, 0.321, 19.281], [2.647, 2.399, 21.979], [5.357, 4.088, 18.453], [5.369, 2.403, 22.165], [2.98, 2.1, 19.745], [6.849, 2.634, 18.259], [10.245, 3.04, 14.407], [6.696, 8.388, 11.792], [8.968, 0.932, 12.373], [8.713, 3.945, 11.831], [5.118, 1.521, 11.154], [1.768, 7.109, 16.459], [4.882, 8.592, 13.926], [3.588, 10.318, 16.17], [4.671, 4.188, 14.034], [7.934, 9.328, 16.232], [1.528, 9.407, 15.87], [10.41, 7.357, 17.909], [8.652, 7.041, 16.532], [3.647, 5.594, 17.808], [2.829, 2.263, 16.39], [1.952, 9.766, 13.838], [3.256, 3.966, 12.467], [9.784, 2.861, 18.886], [6.228, 0.523, 12.979]]}, "structure_after_r2SCAN": {"cell_angstrom": [10.5, 10.5, 29.0], "elements": "O O O O O O O O Si O Si O O O Si O Si O O Si O Si O O Si Si Si O O O Si O O O Si O Si O O O Si O O O O O O O O Si Si Si Si O Si O O O O Si O O Si O Si O Si O O O Si Si Hf O O Hf Hf O O O O Hf O O O O O Hf O Hf O O O O Hf O O Hf O Hf O Hf O O O O O O Hf O O O O Hf Hf Hf O Hf O O Hf O O O Hf O Hf O O O Hf Hf O O Hf O Hf O O O Hf O Hf O Ba Ba O O Ho O O O Ho Ho Ho Ho O O Ho O O O O", "tags": "0010101011011011001010000001111001010101011010001010001011110011101010112121222212122121111211212112121222112222121121221121221221221121111212111111111111111111111", "positions_angstrom": [[5.346, 7.885, 5.333], [6.791, 5.822, 5.734], [6.799, 9.325, 17.982], [0.037, 2.566, 6.549], [7.842, 1.77, 14.187], [3.437, 4.273, 7.968], [5.695, 7.849, 16.157], [1.665, 0.792, 5.581], [2.232, 9.854, 12.134], [7.42, 2.218, 10.127], [1.586, 2.216, 6.343], [7.306, 4.793, 9.847], [0.914, 0.104, 11.512], [2.336, 8.826, 7.079], [7.658, 0.702, 9.378], [1.988, 3.647, 9.947], [7.77, 0.373, 6.182], [4.191, 5.452, 5.71], [3.936, 6.068, 15.021], [1.474, 7.513, 7.556], [6.061, 3.441, 12.0], [8.383, 5.905, 6.003], [7.542, 0.557, 7.777], [5.347, 9.317, 7.53], [9.937, 8.491, 5.793], [5.214, 8.133, 8.644], [2.143, 9.734, 5.718], [0.754, 4.621, 11.908], [6.309, 6.022, 14.317], [3.943, 8.19, 9.671], [10.022, 0.794, 11.061], [5.153, 6.782, 7.729], [8.458, 3.424, 7.868], [3.68, 0.086, 11.973], [2.932, 2.97, 8.783], [6.49, -0.041, 10.166], [5.375, 6.476, 6.132], [8.124, 9.458, 13.982], [8.534, 5.994, 7.628], [2.147, 8.368, 11.51], [9.028, 3.075, 6.37], [4.12, 1.857, 14.333], [9.887, 4.765, 9.622], [8.937, 9.77, 5.883], [2.932, 5.976, 10.933], [9.098, 7.178, 5.256], [3.725, 9.862, 5.277], [1.899, 6.135, 6.776], [9.211, 0.262, 9.763], [8.52, 4.809, 8.739], [7.76, 0.391, 13.358], [2.922, 4.879, 6.537], [5.168, 9.394, 5.901], [10.449, 7.977, 7.248], [0.054, 3.885, 18.912], [0.84, 8.941, 5.014], [6.528, 7.902, 9.49], [10.411, 2.346, 10.85], [8.675, 0.781, 16.674], [10.116, 3.926, 10.979], [6.382, 10.398, 5.468], [2.355, 1.893, 7.73], [2.664, 7.441, 10.298], [4.129, 2.251, 9.537], [2.807, 5.562, 16.157], [8.192, 1.866, 5.674], [7.303, 3.615, 10.994], [2.261, 3.598, 5.745], [1.555, 7.288, 9.144], [8.988, 4.465, 5.519], [2.317, 4.513, 11.291], [5.178, 7.144, 14.803], [3.859, 2.052, 23.344], [10.015, 8.976, 16.564], [2.57, 3.805, 23.714], [7.782, 9.078, 19.667], [1.193, 3.804, 22.244], [0.071, 9.054, 21.947], [7.851, 5.547, 21.753], [7.845, 9.049, 21.753], [1.561, 0.337, 20.189], [3.855, 9.052, 23.344], [6.72, 3.838, 20.058], [5.324, 5.553, 21.946], [5.01, 7.302, 23.765], [1.219, 3.772, 20.1], [2.597, 9.052, 21.761], [7.313, 5.29, 16.018], [9.12, 0.102, 19.303], [4.865, 9.444, 17.497], [6.707, 0.364, 20.186], [7.815, 7.301, 23.705], [8.904, 7.486, 19.17], [9.392, 4.918, 19.289], [1.192, 7.305, 22.246], [2.48, 4.087, 15.514], [2.564, 0.302, 23.716], [2.505, 9.05, 19.563], [1.611, 7.134, 19.909], [3.861, 5.552, 23.342], [1.34, 9.406, 18.005], [6.444, 3.804, 22.239], [3.841, 8.068, 18.413], [10.256, 7.305, 23.769], [5.011, 3.803, 23.766], [2.567, 7.305, 23.717], [6.031, 0.204, 15.704], [4.145, 2.21, 17.811], [9.104, 9.052, 23.337], [2.601, 5.556, 21.76], [0.073, 2.055, 21.948], [5.32, 9.055, 21.949], [6.64, 5.377, 17.925], [9.106, 2.054, 23.337], [7.931, 1.842, 19.642], [7.149, 1.91, 16.092], [5.007, 0.304, 23.768], [4.495, -0.102, 14.116], [7.814, 0.305, 23.702], [10.254, 0.303, 23.766], [7.656, 5.784, 19.641], [6.553, 7.381, 20.178], [7.817, 3.806, 23.714], [3.858, 3.826, 19.758], [6.437, 0.304, 22.236], [7.848, 2.061, 21.754], [-0.021, 0.531, 17.713], [0.076, 5.555, 21.953], [10.258, 3.802, 23.768], [8.439, 3.726, 15.854], [1.19, 0.304, 22.244], [9.105, 5.551, 23.34], [5.762, 3.68, 16.032], [0.991, 4.872, 17.976], [6.44, 7.304, 22.236], [1.606, 1.878, 18.077], [2.519, 5.332, 19.42], [0.895, 0.84, 15.836], [3.929, 0.025, 19.112], [2.599, 2.05, 21.762], [5.319, 3.757, 18.259], [5.321, 2.055, 21.948], [2.931, 1.784, 19.531], [6.789, 2.281, 18.089], [10.226, 2.822, 14.278], [6.775, 8.161, 11.725], [8.962, 0.675, 12.276], [8.702, 3.927, 11.842], [5.196, 1.423, 11.073], [1.733, 6.802, 16.224], [4.861, 8.304, 13.735], [3.547, 10.095, 16.028], [4.661, 3.939, 13.912], [7.923, 9.017, 16.07], [1.538, 9.138, 15.711], [10.37, 7.034, 17.646], [8.626, 6.723, 16.336], [3.589, 5.3, 17.616], [2.799, 1.95, 16.176], [2.255, 9.761, 13.753], [3.221, 3.819, 12.387], [9.743, 2.504, 18.645], [6.198, 0.269, 12.87]]}, "notes_on_the_results": {"known_limit": "Where our DFT code holds a lanthanide's 4f shell in the core, it uses pslibrary's PAW files with an added f projector. That projector was set by agreement with VASP, so a repeat in VASP isn't wholly independent. "}, "run_times": ["melt and quench of 2 cells with the learned potential PET-MAD, 64 runs (163 atoms): 2,783 to 5,676 s each on 4 vCPUs (AMD EPYC, Intel Xeon).", "r²SCAN relaxation in our DFT code, 128 runs (163 atoms): 131 to 1,271 s each on 16 vCPUs (AMD EPYC, Intel Xeon).", "HSE06 single point in our DFT code, 4 runs (163 atoms): 660 to 1,453 s each on 16 vCPUs (Intel Xeon)."]}